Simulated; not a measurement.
{"formula": "Ca3SeO6", "space_group": "R-3", "property": "Seebeck coefficient against doping and temperature", "of": {"carriers": "electrons"}, "method": {"name": "Boltzmann equation at a constant relaxation time, on HSE06's bands with spin–orbit coupling, as our own script fitted them to its levels and r²SCAN's", "program": "The DFT code and BoltzTraP2 26.3.1", "known_error": "In our only tests with gaps over 1 eV in r²SCAN, on three oxides and TiCoSb, whose gaps reach 2.2 eV, it fell short of all 14 measured coefficients, typically by a third."}, "notes": ["BoltzTraP2 interpolated the bands from 102 k-points that symmetry leaves distinct, and misses further points near the edges by about 3 meV.", "Each mass is that of one parabolic band with as many electrons and the same conductivity or Seebeck coefficient.", "The values without an axis are for grains of all orientations side by side.", "While one sign of carrier conducts, the coefficient depends on how the relaxation time changes with energy, and not on its length. The second set of values has scattering in proportion to the density of states, which in doped crystals missed measurements by more, nearly always falling short, and sometimes had the wrong sign.", "The highest power factor is sought among the dopings of 10¹⁷ to 10²¹ per cm³ that give the coefficient the carriers' own sign, and leave the Fermi level within 0.5 eV of the gap.", "Doping only moves the Fermi level in the static crystal's bands, which is crude at 10²¹ per cm³. Phonon drag and polarons are left out, and whether the crystal can be so doped or so heated isn't calculated.", "The remaining notes are on the crystal's structure and ground state.", "The gap in r²SCAN is typically 20 to 30% too narrow, by our tests."], "values": {"net_doping_per_cm3": [1e+18, 1e+19, 1e+20, 1e+21], "seebeck_coefficient_microvolt_per_K": {"300 K": [-450, -257, -96, -26], "600 K": [-546, -349, -168, -50], "900 K": [-604, -407, -218, -75]}, "seebeck_coefficient_with_scattering_by_density_of_states_microvolt_per_K": {"300 K": [-396, -206, -57, 2], "600 K": [-486, -290, -112, 2], "900 K": [-538, -341, -153, -8]}, "seebeck_coefficient_by_axis_microvolt_per_K": {"a": {"300 K": [-452, -258, -98, -26], "600 K": [-548, -351, -170, -49], "900 K": [-606, -409, -220, -71]}, "c": {"300 K": [-446, -252, -91, -24], "600 K": [-537, -340, -158, -55], "900 K": [-596, -399, -211, -92]}}, "conductivity_over_relaxation_time_1e18_per_ohm_m_s": {"300 K": [0.039, 0.39, 3.6, 24], "600 K": [0.036, 0.35, 3.3, 23], "900 K": [0.032, 0.32, 3.0, 21]}, "conductivity_over_relaxation_time_by_axis_1e18_per_ohm_m_s": {"a": {"300 K": [0.047, 0.47, 4.4, 31], "600 K": [0.043, 0.43, 4.1, 29], "900 K": [0.039, 0.39, 3.7, 26]}, "c": {"300 K": [0.023, 0.23, 2.0, 11], "600 K": [0.02, 0.2, 1.8, 11], "900 K": [0.017, 0.17, 1.6, 10]}}, "fermi_level_above_the_conduction_band_bottom_eV": {"300 K": [-0.07, -0.01, 0.1, 0.38], "600 K": [-0.2, -0.08, 0.07, 0.37], "900 K": [-0.35, -0.17, 0.03, 0.34]}, "conductivity_mass_in_electron_masses": {"300 K": [0.72, 0.73, 0.79, 1.2], "600 K": [0.79, 0.8, 0.85, 1.2], "900 K": [0.89, 0.89, 0.94, 1.4]}, "seebeck_mass_in_electron_masses": {"300 K": [0.72, 0.72, 0.74, 0.86], "600 K": [0.75, 0.75, 0.77, 0.84], "900 K": [0.79, 0.79, 0.8, 0.86]}, "highest_power_factor_over_relaxation_time_1e10_W_per_m_K2_s": {"300 K": 3.5, "600 K": 9.6, "900 K": 16}, "doping_at_that_power_factor_per_cm3": {"300 K": 5e+19, "600 K": 2e+20, "900 K": 3e+20}, "seebeck_coefficient_at_that_power_factor_microvolt_per_K": {"300 K": -137, "600 K": -135, "900 K": -147}, "gap_of_these_bands_eV": 4.23}, "structure": {"cell": {"a": 9.181, "c": 10.778}, "sites": [["Ca", "18f", 0.0391, 0.2689, 0.2072], ["Se", "3a", 0, 0, 0], ["Se", "3b", 0, 0, 0.5], ["O", "18f", 0.026, 0.1716, 0.9016], ["O", "18f", 0.0264, 0.1768, 0.4063]], "relaxed_in": "r²SCAN", "starting_structure": "a calculated one from the Alexandria database"}, "ground_state": {"method": "r²SCAN", "program": "dft", "energy_above_hull_meV_per_atom": 28, "magnetic_order": "none"}, "notes_on_the_results": {"notes": ["The bands are r²SCAN's, corrected by a fit to HSE06's own levels at 36 k-points. Near the edges the fit misses a point that is left out of it by about 1 meV, on average.", "The bands have a gap of 4.23 eV, against a gap of 2.99 eV in r²SCAN with spin–orbit coupling.", "Within 0.3 eV of their bottom, the conduction bands have minima at Γ (one valley).", "The remaining notes are on the crystal's structure and ground state.", "Another structure of this formula, one built by analogy with a form of Ca₃TeO₆, in space group P2_1/c, lies 18 meV per atom below the crystal."]}, "run_times": {"this_property": ["r²SCAN+SOC single point with band energies, 5 runs (20 atoms, 54 k-points): from 9 s (bands at 12 k-points) to 32 s (bands at 49 k-points) on 16 vCPUs, summing to 1.7 min.", "Gaussian-process model of a hybrid's correction to the bands, 3 runs: 1 to 2 s each on 4 vCPUs (AMD EPYC), summing to 5 s.", "HSE06+SOC single point with band energies, 4 runs (20 atoms, 3×3×3 k-mesh, light settings): from 67 s to 4.2 min (both of those: bands at 9 k-points) on 32 vCPUs, summing to 9.4 min.", "BoltzTraP2, band interpolation and Boltzmann transport (20 atoms, 14 bands, 102 irreducible k-points): 5 s on 4 vCPUs (AMD EPYC).", "BoltzTraP2, band interpolation and search for valleys (20 atoms, 14 bands, 102 irreducible k-points): 2 s on 4 vCPUs (AMD EPYC).", "Together these used 5.5 vCPU-hours."]}}